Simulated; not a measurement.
{"formula": "Ti3W(PO4)6", "space_group": "R3", "property": "doping limits", "method": {"name": "r²SCAN supercells of the charged native defects, at one k-point, corrected for their size, and set against HSE06's band edges", "program": "VASP 6.6.1, with our DFT code for the band edges and the permittivity, and pydefect 0.10.1 for the correction", "known_error": "Where two crystals' limits differed by 0.75 eV or more, the one with the lower value had reached the higher measured carrier density in 26 of 26 p-type pairs, mostly against three oxides, and 36 of 47 n-type ones, and in wide gaps the limits can be too hopeful by 0.7 eV or more."}, "notes": ["A limit is the Fermi level at which the first of these native defects costs nothing, and says nothing of whether a dopant dissolves or is shallow.", "The remaining notes are on the crystal's structure and ground state.", "The gap in r²SCAN is typically 20 to 30% too narrow, by our tests."], "caution": "Some of these results are doubtful; see the notes after them.", "structure": {"cell": {"a": 8.517, "c": 21.923}, "sites": [["Ti", "3a", 0, 0, 0], ["Ti", "3a", 0, 0, 0.2187], ["Ti", "3a", 0, 0, 0.5019], ["W", "3a", 0, 0, 0.7184], ["P", "9b", 0.0005, 0.7229, 0.1106], ["P", "9b", 0.0009, 0.2849, 0.6078], ["O", "9b", 0.0159, 0.8235, 0.0522], ["O", "9b", 0.0147, 0.8263, 0.7671], ["O", "9b", 0.0477, 0.2029, 0.5546], ["O", "9b", 0.0569, 0.2095, 0.267], ["O", "9b", 0.1528, 0.4776, 0.6178], ["O", "9b", 0.1607, 0.478, 0.3336], ["O", "9b", 0.1711, 0.7119, 0.1207], ["O", "9b", 0.1809, 0.7215, 0.8319]], "relaxed_in": "r²SCAN", "starting_structure": "a calculated one from the Materials Project"}, "values": {"host_band_gap_eV": 3.93, "p_type_limit_above_valence_band_eV": null, "n_type_limit_below_conduction_band_eV": null, "growth_for_these_limits": "the best for each doping"}, "ground_state": {"method": "r²SCAN", "program": "our DFT code", "energy_above_hull_meV_per_atom": 2, "magnetic_order": "none"}, "notes_on_the_results": {"notes": ["The limits are from vacancies of Ti, W, P and O; interstitial Ti, W, P and O; the antisites O on Ti, O on P, O on W, Ti on O, P on O, P on Ti, W on O, W on Ti, W on P, Ti on P, Ti on W and P on W. Of the sites of O, only three were calculated. Net charges are in brackets, with any spin. With its electrons paired, each is taken at its usual charges, or, if it has none, at growing charges of both signs, up to one that is too great for it, and beyond 4 only as far as its ions' full charges lead. Unpaired electrons are tried where one of those states has a level for them. A listed state needn't be the defect's stable one anywhere in the gap, and at a high charge may include carriers that the host traps beside it. The supercell has 102 atoms, and its images lie 8.8 Å apart. There, at one mean-value k-point, away from Γ, VASP relaxed 217 defect structures with PBEsol, and then, with r²SCAN, each defect's best at each charge that it held. A relaxation stops, often at its first step in the second functional, once it is predicted to gain under 4 meV more in the first or 8 meV in the second, and that gain is counted. One that runs out of steps may have up to 50 meV left. The size correction (after Kumagai and Oba) uses a static permittivity of 12.8 to 13.5 by axis.", "Aligned by the mean electrostatic potential, HSE06's valence-band top lies 0.79 eV below r²SCAN's, and its conduction-band bottom 0.35 eV above r²SCAN's, whose gap is 2.79 eV with the supercell's settings. These values leave out spin–orbit coupling, which narrows the ground state's gap by 0.09 eV. HSE06 can make a gap this wide too narrow, and both limits too hopeful. In our tests the limits were up to 0.7 eV too hopeful in main-group oxides and nitrides, and the gaps fell shortest in salts, while those of titanates and a tantalate were about right. The chemical potentials are bounded by the crystal's competing phases, calculated in our DFT code with r²SCAN at 0 K, and by O₂ at 1000 K and 1 bar, with free energies from CODATA and the NIST-JANAF tables. Any lower form of its own formula is ignored. These energies put the crystal 2 meV per atom above its competing phases of other formulas, which is within the functional's error, so it is taken as level with them, which narrows the chemical potentials' range or fixes them.", "p-type limit: not settled, since a calculation gave no energy for interstitial Ti (4+), which might pin first. The structures that did settle put it at 1.75 eV or more, counted from the valence-band top into the gap. With the Fermi level at that value, W on Ti (2+) costs nothing. This is with chemical potentials, counted from the elements at 0 K, of −7.87 eV for Ti, −5.95 eV for W, −5.67 eV for P and −1.10 eV for O, in equilibrium with O₂ gas at 1000 K and 1 bar, solid WO₃ from the Materials Project, solid TiP₂O₇ (structure by analogy) and solid Ti₂O(PO₄)₂ (structure by analogy). The limit depends on how stable solid TiP₂O₇ and solid Ti₂O(PO₄)₂ really are, for which only a predicted structure was used.", "In that growth, with the Fermi level at the valence-band top, the formation energies, in the order in which the donors would pin it, are −3.50 eV for W on Ti (2+), −2.45 eV for the O vacancy (2+), −1.03 eV for W on P (+), −6.01 eV for Ti on O (6+), −4.80 eV for Ti on O (5+, spin 1/2), −3.39 eV for interstitial W (5+, spin 1/2), −3.60 eV for interstitial W (6+), −0.55 eV for W on Ti (+, spin 1/2), −3.05 eV for P on O (6+, spin 1/2), −1.61 eV for Ti on O (4+), −1.60 eV for W on O (6+), −0.72 eV for interstitial P (3+), −1.01 eV for P on O (5+), −0.66 eV for W on O (5+, spin 1/2), 0.32 eV for Ti on O (3+, spin 1/2), 1.28 eV for P on O (4+, spin 1/2), 1.73 eV for W on O (4+), 2.75 eV for P on O (3+), 3.18 eV for W on O (3+, spin 1/2), 1.38 eV for P on Ti (+), 3.40 eV for Ti on O (2+, spin 1), 8.25 eV for O on W (4+, spin 2), 5.49 eV for P on O (2+, spin 1/2), 5.51 eV for O on P (2+, spin 1/2), 5.82 eV for W on O (2+, spin 1), 8.78 eV for O on Ti (2+, spin 2), 10.08 eV for O on W (2+, spin 2), 7.50 eV for P on O (+), 7.97 eV for O on P (+), 9.76 eV for O on Ti (+, spin 3/2) and 10.70 eV for O on W (+, spin 3/2). For interstitial P (2+), a lower form of interstitial W (6+) and a lower form of P on O (5+) there is only a rough estimate from PBEsol, by which each would pin the Fermi level later. W on Ti (2+) has 6 O at 1.88 to 1.92 Å, where Ti had 6 O at 1.90 to 1.95 Å.", "n-type limit: not settled, since a calculation gave no energy for interstitial O (2−), which might pin first. The structures that did settle put it at 1.06 eV or more, counted from the conduction-band bottom into the gap. With the Fermi level at that value, Ti on W (2−) costs nothing. This is with chemical potentials, counted from the elements at 0 K, of −6.10 eV for Ti, −3.30 eV for W, −3.47 eV for P and −1.98 eV for O, in equilibrium with solid WO₃ from the Materials Project, solid TiP₂O₇ (structure by analogy), solid Ti₂O(PO₄)₂ (structure by analogy) and solid W₇O₁₇(PO₄)₂ from the Materials Project. The limit depends on how stable solid TiP₂O₇ really is, for which only a predicted structure was used.", "In that growth, with the Fermi level at the conduction-band bottom, the formation energies, in the order in which the acceptors would pin it, are −2.13 eV for Ti on W (2−), 0.59 eV for Ti on W (−, spin 1/2), 0.64 eV for Ti on P (−), 3.76 eV for the P vacancy (5−), 6.09 eV for the W vacancy (6−), 4.45 eV for the Ti vacancy (4−), 4.52 eV for the P vacancy (4−, spin 1/2), 6.55 eV for the W vacancy (5−, spin 1/2), 9.70 eV for O on W (6−), 9.32 eV for O on W (5−, spin 1/2), 6.02 eV for the Ti vacancy (3−, spin 1/2), 2.02 eV for P on W (−), 8.20 eV for O on Ti (4−), 6.64 eV for O on P (3−), 9.19 eV for O on W (4−), 8.81 eV for O on Ti (3−, spin 1/2), 10.37 eV for O on W (3−, spin 1/2), 7.63 eV for O on P (2−, spin 1/2), 9.85 eV for O on Ti (2−), 12.15 eV for O on W (2−, spin 1), 6.85 eV for P on O (−), 8.73 eV for O on P (−), 11.79 eV for O on Ti (−, spin 1/2) and 13.91 eV for O on W (−, spin 3/2). Where a defect costs more at a greater charge, by these energies it never takes that charge with the Fermi level in the gap. Ti on W (2−) has 6 O at 1.91 to 1.96 Å, where W had 6 O at 1.88 to 1.91 Å.", "Interstitial P (5+), interstitial P (4+), O on Ti (4+), O on Ti (3+), O on P (3+), P on O (7+), W on O (8+) and W on O (7+) are left out, since each doesn't hold that charge here, and takes electrons from the valence band or from distant atoms. The O vacancy (+), Ti on O (+), W on O (+), O on Ti (6−), O on Ti (5−), O on P (5−), O on P (4−), O on W (8−), O on W (7−), Ti on O (2−), Ti on O (−), P on O (3−), P on O (2−), W on O (2−) and W on O (−) are left out, since each doesn't hold that charge here, and gives electrons to the conduction band or to distant atoms. Whether a defect holds a charge was tested only in PBEsol or r²SCAN, so a state that is left out might be held with the Fermi level between r²SCAN's band edge and HSE06's. One of the runs for each of O on Ti (2+, spin 2), O on P (+), O on P (3+), O on W (4+, spin 2), Ti on O (6+), O on Ti (4−), O on Ti (6−), O on P (5−), O on W (6−) and O on W (8−) gave no usable energy, so a cheaper form may have been missed. A hole or an electron in a wide orbital that is made of a band's own states is taken to move with that band's edge from r²SCAN to HSE06. The formation energies above include that change, which is 0.79 eV for O on W (4+, spin 2)."]}, "run_times": {"this_property": ["Our DFT code, r²SCAN single point (34 atoms, 3×3×3 k-mesh): 19 s on 4 vCPUs (AMD EPYC).", "Our DFT code, HSE06 single point with band energies (34 atoms, 3×3×3 k-mesh, bands at 3 k-points): 3.2 min on 16 vCPUs (AMD EPYC).", "Our DFT code, r²SCAN single point with band energies (34 atoms, 50 k-points, bands at 4 k-points): 11 s on 16 vCPUs (AMD EPYC).", "Our DFT code, r²SCAN DFPT Γ-point phonons, permittivity and Born charges with their ground state (34 atoms, 50 k-points, further k-points of its own for the field's response): 2.6 min on 16 vCPUs (AMD EPYC).", "pydefect, finite-size charge corrections, 270 runs: 1 to 4 s each on 4 vCPUs, summing to 9.9 min.", "Its runs, timed or not, include those on the perfect crystal, and any on an element, but not those behind its hull of competing phases."]}}